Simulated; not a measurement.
{"material": "amorphous Zr₀.₆La₀.₄O₁.₈ on 4H-SiC", "family": "amorphous insulators on GaN and silicon carbide", "design": {"channel": "4H-SiC", "host": "Zr", "guest": "La", "share": 0.4, "nitrogen": 0}, "what": "one periodic stack of amorphous Zr₀.₆La₀.₄O₁.₈ and 4H-SiC(0001), with two interfaces", "formula": "La12Zr18C120H24O66Si120", "method": "Quenched from the melt with the learned potential PET-MAD, and partly relaxed in r²SCAN with the channel's inner planes held. The barriers use this stack's line-up, HSE06 edges for the channel, and dielectric-dependent PBE0 edges for the vibrating glass. The channel is two mirrored halves, whose backs are capped with hydrogen and face each other across a gap.", "check_against_measurements": {"summary": "Barriers for holes were compared with 18 photoemission values from three groups, mostly of simple oxides on GaN. A change of insulator within one group's values was 0.63 eV off, against 1.03 eV for predicting no change, but among the metal oxides alone it was hardly better than predicting no change. Barriers for electrons failed the same check (1.6 eV off, no better than no change), and oxynitrides, the interface's own dipole and the other properties are unchecked.", "properties": {"barrier for holes": {"bar": "missed, with an error in a change of 0.63 eV, where 0.5 was allowed and predicting no change gives 1.03", "least_change_taken_as_resolved": "0.65 eV"}}, "failed": {"barrier for electrons": "an error in a change of 1.63 eV, against a bar of 0.50 and 1.60 for predicting no change"}}, "known_limit": "Against 12 measured cases on GaN and SiC, ten of this method's conduction edges were within about 0.8 eV, as often high as low. MgO's was about 3 eV too low, and that of an oxide of Al and Ti 1.5 eV too high. So a change in the barrier for electrons between insulators was no better than predicting none.", "caveats": ["By our own rule, a cell is partly crystallised if its cations' strongest Bragg peak is over half a perfect crystal's. Glassy ones have 0.15 to 0.4 of it, and some lie between.", "The hybrid's gaps of these glasses can miss those of real films by about 2 eV either way. Silica's is 9.9 eV against a measured 8.9 (Afanas'ev and Stesmans, 2000), and MgO's barriers on GaN are 2.3 eV for holes and 0.1 for electrons, against a measured 1.2 and 2.8 (Supardan and colleagues, 2019)."], "quench_ps": 13.8, "partly_crystallised": false, "strongest_bragg_peak_of_the_cations": 0.3, "barriers_ev": {"electrons": 0.355, "holes": 2.041}, "r2scan_gap_at_one_k_point_ev": 2.566, "largest_force_left_ev_angstrom": 0.064, "structure_from_learned_potential": {"lattice_angstrom": [[9.228, 5.328, 0.0], [-9.228, 5.328, 0.0], [0.0, 0.0, 43.535]], "sites_fractional": [["Si", 0.0035, 0.5059, 0.6298], ["Si", 0.1674, 0.8358, 0.6288], ["Si", 0.0078, 0.0085, 0.6278], ["Si", 0.17, 0.3369, 0.6297], ["Si", 0.3351, 0.6684, 0.6284], ["Si", 0.3385, 0.1719, 0.6293], ["Si", 0.5016, 0.5003, 0.6306], ["Si", 0.6626, 0.8356, 0.6312], ["Si", 0.4986, 0.0019, 0.628], ["Si", 0.6722, 0.341, 0.6295], ["Si", 0.8351, 0.6765, 0.6295], ["Si", 0.8329, 0.1695, 0.6319], ["C", 0.1683, 0.6691, 0.6146], ["C", 0.3329, 0.0035, 0.6148], ["C", 0.1732, 0.1738, 0.6144], ["C", 0.3358, 0.5015, 0.6153], ["C", 0.5005, 0.8359, 0.6145], ["C", 0.5041, 0.3366, 0.6151], ["C", 0.6652, 0.67, 0.616], ["C", 0.8337, 0.0028, 0.6169], ["C", 0.6692, 0.1709, 0.6159], ["C", 0.8376, 0.5077, 0.6157], ["C", 0.0025, 0.8387, 0.6145], ["C", 0.0004, 0.3355, 0.6165], ["Si", 0.1667, 0.6668, 0.5715], ["Si", 0.3329, 0.0006, 0.5715], ["Si", 0.1682, 0.1682, 0.5713], ["Si", 0.3338, 0.5, 0.5718], ["Si", 0.5003, 0.8334, 0.5714], ["Si", 0.5007, 0.3339, 0.5717], ["Si", 0.666, 0.6672, 0.5721], ["Si", 0.8328, 0.0004, 0.5724], ["Si", 0.6676, 0.1676, 0.572], ["Si", 0.8341, 0.5014, 0.5719], ["Si", 0.0003, 0.834, 0.5714], ["Si", 0.9997, 0.3334, 0.5722], ["C", 0.1667, 0.5, 0.5573], ["C", 0.3333, 0.8333, 0.5573], ["C", 0.1667, 1.0, 0.5573], ["C", 0.3333, 0.3333, 0.5573], ["C", 0.5, 0.6667, 0.5573], ["C", 0.5, 0.1667, 0.5573], ["C", 0.6667, 0.5, 0.5573], ["C", 0.8333, 0.8333, 0.5573], ["C", 0.6667, 1.0, 0.5573], ["C", 0.8333, 0.3333, 0.5573], ["C", 0.0, 0.6667, 0.5573], ["C", 0.0, 0.1667, 0.5573], ["Si", 0.1667, 0.5, 0.5138], ["Si", 0.3333, 0.8333, 0.5138], ["Si", 0.1667, 1.0, 0.5138], ["Si", 0.3333, 0.3333, 0.5138], ["Si", 0.5, 0.6667, 0.5138], ["Si", 0.5, 0.1667, 0.5138], ["Si", 0.6667, 0.5, 0.5138], ["Si", 0.8333, 0.8333, 0.5138], ["Si", 0.6667, 1.0, 0.5138], ["Si", 0.8333, 0.3333, 0.5138], ["Si", 0.0, 0.6667, 0.5138], ["Si", 0.0, 0.1667, 0.5138], ["C", 0.1667, 0.6667, 0.4993], ["C", 0.3333, 0.0, 0.4993], ["C", 0.1667, 0.1667, 0.4993], ["C", 0.3333, 0.5, 0.4993], ["C", 0.5, 0.8333, 0.4993], ["C", 0.5, 0.3333, 0.4993], ["C", 0.6667, 0.6667, 0.4993], ["C", 0.8333, 0.0, 0.4993], ["C", 0.6667, 0.1667, 0.4993], ["C", 0.8333, 0.5, 0.4993], ["C", 0.0, 0.8333, 0.4993], ["C", 0.0, 0.3333, 0.4993], ["Si", 0.1667, 0.6667, 0.456], ["Si", 0.3333, 0.0, 0.456], ["Si", 0.1667, 0.1667, 0.456], ["Si", 0.3333, 0.5, 0.456], ["Si", 0.5, 0.8333, 0.456], ["Si", 0.5, 0.3333, 0.456], ["Si", 0.6667, 0.6667, 0.456], ["Si", 0.8333, 0.0, 0.456], ["Si", 0.6667, 0.1667, 0.456], ["Si", 0.8333, 0.5, 0.456], ["Si", 0.0, 0.8333, 0.456], ["Si", 0.0, 0.3333, 0.456], ["C", 1.0, 0.5, 0.4416], ["C", 0.1667, 0.8333, 0.4416], ["C", 0.0, 0.0, 0.4416], ["C", 0.1667, 0.3333, 0.4416], ["C", 0.3333, 0.6667, 0.4416], ["C", 0.3333, 0.1667, 0.4416], ["C", 0.5, 0.5, 0.4416], ["C", 0.6667, 0.8333, 0.4416], ["C", 0.5, 1.0, 0.4416], ["C", 0.6667, 0.3333, 0.4416], ["C", 0.8333, 0.6667, 0.4416], ["C", 0.8333, 0.1667, 0.4416], ["Si", 1.0, 0.5, 0.3981], ["Si", 0.1667, 0.8333, 0.3981], ["Si", 0.0, 0.0, 0.3981], ["Si", 0.1667, 0.3333, 0.3981], ["Si", 0.3333, 0.6667, 0.3981], ["Si", 0.3333, 0.1667, 0.3981], ["Si", 0.5, 0.5, 0.3981], ["Si", 0.6667, 0.8333, 0.3981], ["Si", 0.5, 1.0, 0.3981], ["Si", 0.6667, 0.3333, 0.3981], ["Si", 0.8333, 0.6667, 0.3981], ["Si", 0.8333, 0.1667, 0.3981], ["C", 0.1667, 0.6667, 0.3836], ["C", 0.3333, 0.0, 0.3836], ["C", 0.1667, 0.1667, 0.3836], ["C", 0.3333, 0.5, 0.3836], ["C", 0.5, 0.8333, 0.3836], ["C", 0.5, 0.3333, 0.3836], ["C", 0.6667, 0.6667, 0.3836], ["C", 0.8333, 0.0, 0.3836], ["C", 0.6667, 0.1667, 0.3836], ["C", 0.8333, 0.5, 0.3836], ["C", 0.0, 0.8333, 0.3836], ["C", 0.0, 0.3333, 0.3836], ["H", 0.1667, 0.6667, 0.3591], ["H", 0.3333, 0.0, 0.3591], ["H", 0.1667, 0.1667, 0.3591], ["H", 0.3333, 0.5, 0.3591], ["H", 0.5, 0.8333, 0.3591], ["H", 0.5, 0.3333, 0.3591], ["H", 0.6667, 0.6667, 0.3591], ["H", 0.8333, 0.0, 0.3591], ["H", 0.6667, 0.1667, 0.3591], ["H", 0.8333, 0.5, 0.3591], ["H", 0.0, 0.8333, 0.3591], ["H", 0.0, 0.3333, 0.3591], ["Si", 0.9966, 0.5065, 0.9992], ["Si", 0.1737, 0.8355, 0.999], ["Si", 0.9992, 0.9971, 0.9993], ["Si", 0.1633, 0.3298, 0.9999], ["Si", 0.3272, 0.6622, 0.9997], ["Si", 0.3305, 0.1681, 0.9998], ["Si", 0.5012, 0.5038, 1.0], ["Si", 0.6618, 0.8352, 0.9995], ["Si", 0.4998, 0.0029, 0.0008], ["Si", 0.6631, 0.3324, 0.0002], ["Si", 0.8288, 0.6696, 0.9988], ["Si", 0.8344, 0.1705, 0.9995], ["C", 0.1653, 0.667, 0.0146], ["C", 0.3342, 0.004, 0.0143], ["C", 0.1637, 0.1648, 0.0144], ["C", 0.3314, 0.498, 0.0136], ["C", 0.4948, 0.8325, 0.014], ["C", 0.4979, 0.3346, 0.0141], ["C", 0.6652, 0.6704, 0.0144], ["C", 0.8326, 0.001, 0.0131], ["C", 0.667, 0.1681, 0.0146], ["C", 0.8284, 0.5016, 0.0134], ["C", 0.0012, 0.8316, 0.0131], ["C", 0.9999, 0.338, 0.0135], ["Si", 0.1664, 0.6667, 0.0578], ["Si", 0.3333, 0.0007, 0.0578], ["Si", 0.1661, 0.1661, 0.0578], ["Si", 0.3329, 0.4997, 0.0576], ["Si", 0.4989, 0.833, 0.0577], ["Si", 0.4996, 0.3336, 0.0578], ["Si", 0.6666, 0.6674, 0.0578], ["Si", 0.8333, 0.0002, 0.0573], ["Si", 0.6669, 0.167, 0.058], ["Si", 0.8326, 0.5005, 0.0575], ["Si", 0.0003, 0.8328, 0.0572], ["Si", 0.0001, 0.3344, 0.0574], ["C", 0.1667, 0.5, 0.0722], ["C", 0.3333, 0.8333, 0.0722], ["C", 0.1667, 1.0, 0.0722], ["C", 0.3333, 0.3333, 0.0722], ["C", 0.5, 0.6667, 0.0722], ["C", 0.5, 0.1667, 0.0722], ["C", 0.6667, 0.5, 0.0722], ["C", 0.8333, 0.8333, 0.0722], ["C", 0.6667, 1.0, 0.0722], ["C", 0.8333, 0.3333, 0.0722], ["C", 0.0, 0.6667, 0.0722], ["C", 0.0, 0.1667, 0.0722], ["Si", 0.1667, 0.5, 0.1157], ["Si", 0.3333, 0.8333, 0.1157], ["Si", 0.1667, 1.0, 0.1157], ["Si", 0.3333, 0.3333, 0.1157], ["Si", 0.5, 0.6667, 0.1157], ["Si", 0.5, 0.1667, 0.1157], ["Si", 0.6667, 0.5, 0.1157], ["Si", 0.8333, 0.8333, 0.1157], ["Si", 0.6667, 1.0, 0.1157], ["Si", 0.8333, 0.3333, 0.1157], ["Si", 0.0, 0.6667, 0.1157], ["Si", 0.0, 0.1667, 0.1157], ["C", 0.1667, 0.6667, 0.1302], ["C", 0.3333, 0.0, 0.1302], ["C", 0.1667, 0.1667, 0.1302], ["C", 0.3333, 0.5, 0.1302], ["C", 0.5, 0.8333, 0.1302], ["C", 0.5, 0.3333, 0.1302], ["C", 0.6667, 0.6667, 0.1302], ["C", 0.8333, 0.0, 0.1302], ["C", 0.6667, 0.1667, 0.1302], ["C", 0.8333, 0.5, 0.1302], ["C", 0.0, 0.8333, 0.1302], ["C", 0.0, 0.3333, 0.1302], ["Si", 0.1667, 0.6667, 0.1735], ["Si", 0.3333, 0.0, 0.1735], ["Si", 0.1667, 0.1667, 0.1735], ["Si", 0.3333, 0.5, 0.1735], ["Si", 0.5, 0.8333, 0.1735], ["Si", 0.5, 0.3333, 0.1735], ["Si", 0.6667, 0.6667, 0.1735], ["Si", 0.8333, 0.0, 0.1735], ["Si", 0.6667, 0.1667, 0.1735], ["Si", 0.8333, 0.5, 0.1735], ["Si", 0.0, 0.8333, 0.1735], ["Si", 0.0, 0.3333, 0.1735], ["C", 1.0, 0.5, 0.1878], ["C", 0.1667, 0.8333, 0.1878], ["C", 0.0, 0.0, 0.1878], ["C", 0.1667, 0.3333, 0.1878], ["C", 0.3333, 0.6667, 0.1878], ["C", 0.3333, 0.1667, 0.1878], ["C", 0.5, 0.5, 0.1878], ["C", 0.6667, 0.8333, 0.1878], ["C", 0.5, 1.0, 0.1878], ["C", 0.6667, 0.3333, 0.1878], ["C", 0.8333, 0.6667, 0.1878], ["C", 0.8333, 0.1667, 0.1878], ["Si", 1.0, 0.5, 0.2313], ["Si", 0.1667, 0.8333, 0.2313], ["Si", 0.0, 0.0, 0.2313], ["Si", 0.1667, 0.3333, 0.2313], ["Si", 0.3333, 0.6667, 0.2313], ["Si", 0.3333, 0.1667, 0.2313], ["Si", 0.5, 0.5, 0.2313], ["Si", 0.6667, 0.8333, 0.2313], ["Si", 0.5, 1.0, 0.2313], ["Si", 0.6667, 0.3333, 0.2313], ["Si", 0.8333, 0.6667, 0.2313], ["Si", 0.8333, 0.1667, 0.2313], ["C", 0.1667, 0.6667, 0.2458], ["C", 0.3333, 0.0, 0.2458], ["C", 0.1667, 0.1667, 0.2458], ["C", 0.3333, 0.5, 0.2458], ["C", 0.5, 0.8333, 0.2458], ["C", 0.5, 0.3333, 0.2458], ["C", 0.6667, 0.6667, 0.2458], ["C", 0.8333, 0.0, 0.2458], ["C", 0.6667, 0.1667, 0.2458], ["C", 0.8333, 0.5, 0.2458], ["C", 0.0, 0.8333, 0.2458], ["C", 0.0, 0.3333, 0.2458], ["H", 0.1667, 0.6667, 0.2704], ["H", 0.3333, 0.0, 0.2704], ["H", 0.1667, 0.1667, 0.2704], ["H", 0.3333, 0.5, 0.2704], ["H", 0.5, 0.8333, 0.2704], ["H", 0.5, 0.3333, 0.2704], ["H", 0.6667, 0.6667, 0.2704], ["H", 0.8333, 0.0, 0.2704], ["H", 0.6667, 0.1667, 0.2704], ["H", 0.8333, 0.5, 0.2704], ["H", 0.0, 0.8333, 0.2704], ["H", 0.0, 0.3333, 0.2704], ["O", 0.5683, 0.8584, 0.8025], ["Zr", 0.6807, 0.171, 0.9325], ["O", 0.1713, 0.1454, 0.7825], ["O", 0.4916, 0.9974, 0.6651], ["O", 0.8502, 0.7919, 0.748], ["O", 0.9519, 0.6197, 0.7829], ["O", 0.7172, 0.9558, 0.7307], ["O", 0.845, 0.3115, 0.9046], ["La", 0.0937, 0.4432, 0.9279], ["O", 0.3541, 0.6372, 0.8397], ["O", 0.5333, 0.289, 0.7825], ["Zr", 0.3991, 0.642, 0.7945], ["O", 0.2449, 0.6976, 0.7872], ["O", 0.597, 0.9903, 0.9085], ["O", 0.1495, 0.8766, 0.8424], ["Zr", 0.3628, 0.3137, 0.7748], ["Zr", 0.1387, 0.1448, 0.9305], ["O", 0.6453, 0.8296, 0.9619], ["Zr", 0.319, 0.0238, 0.8676], ["O", 0.1216, 0.9868, 0.7223], ["O", 0.0096, 0.9942, 0.9615], ["O", 0.1674, 0.331, 0.6678], ["O", 0.5554, 0.6684, 0.7621], ["O", 0.2269, 0.4294, 0.7721], ["La", 0.457, 0.6017, 0.7088], ["La", 0.8587, 0.8955, 0.7012], ["O", 0.8579, 0.8469, 0.8065], ["La", 0.3126, 0.3963, 0.8593], ["O", 0.1675, 0.8274, 0.6662], ["Zr", 0.0143, 0.3466, 0.698], ["Zr", 0.0786, 0.5409, 0.7624], ["O", 0.7065, 0.5186, 0.8416], ["O", 0.5069, 0.0081, 0.9627], ["O", 0.0084, 0.5085, 0.6681], ["O", 0.7769, 0.2998, 0.8456], ["O", 0.5747, 0.1697, 0.7207], ["O", 0.9491, 0.5939, 0.8843], ["O", 0.6411, 0.5143, 0.9075], ["Zr", 0.5281, 0.3079, 0.7001], ["O", 0.3351, 0.6646, 0.6659], ["O", 0.1549, 0.0022, 0.9011], ["Zr", 0.4927, 0.3419, 0.9332], ["O", 0.4795, 0.0187, 0.8431], ["La", 0.8678, 0.5746, 0.7064], ["Zr", 0.6659, 0.702, 0.9294], ["O", 0.6513, 0.8389, 0.6692], ["O", 0.32, 0.3232, 0.9104], ["O", 0.328, 0.1786, 0.9615], ["O", 0.0969, 0.7117, 0.7311], ["O", 0.8184, 0.6805, 0.961], ["O", 0.6806, 0.3565, 0.6673], ["O", 0.2954, 0.8196, 0.8971], ["O", 0.1544, 0.3132, 0.962], ["Zr", 0.0391, 0.2417, 0.7912], ["O", 0.1977, 0.5366, 0.7175], ["O", 0.4387, 0.47, 0.8079], ["O", 0.6397, 0.4882, 0.724], ["O", 0.829, 0.1025, 0.7838], ["O", 0.1103, 0.4448, 0.8722], ["O", 0.0297, 0.1925, 0.7208], ["O", 0.5557, 0.2351, 0.9028], ["Zr", 0.7431, 0.4345, 0.8774], ["O", 0.0681, 0.2212, 0.8354], ["O", 0.3235, 0.19, 0.8495], ["O", 0.8282, 0.8162, 0.9005], ["O", 0.9956, 0.4019, 0.7993], ["La", 0.5536, 0.8578, 0.862], ["O", 0.4292, 0.8382, 0.7187], ["Zr", 0.4182, 0.8267, 0.9327], ["La", 0.6411, 0.1523, 0.8058], ["O", 0.8298, 0.1735, 0.6708], ["O", 0.3153, 0.6511, 0.9617], ["La", 0.0204, 0.7633, 0.9262], ["La", 0.9645, 0.9523, 0.8571], ["Zr", 0.2414, 0.741, 0.6972], ["O", 0.8328, 0.1816, 0.9619], ["O", 0.4927, 0.7031, 0.9081], ["La", 0.0785, 0.875, 0.7707], ["O", 0.4993, 0.4879, 0.6682], ["O", 0.2005, 0.8393, 0.9619], ["O", 0.3479, 0.1831, 0.6679], ["O", 0.6468, 0.3167, 0.962], ["La", 0.7125, 0.559, 0.7913], ["Zr", 0.1816, 0.1612, 0.6993], ["Zr", 0.6065, 0.0187, 0.7026], ["O", 0.018, 0.1806, 0.9006], ["La", 0.1171, 0.6346, 0.8423], ["O", 0.5152, 0.5104, 0.9619], ["Zr", 0.9181, 0.244, 0.8662], ["Zr", 0.7347, 0.8819, 0.7748], ["O", 0.9146, 0.3982, 0.7305], ["O", 0.9936, 0.525, 0.9617], ["O", 0.7937, 0.0351, 0.8532], ["O", 0.8391, 0.6982, 0.6667], ["O", 0.3555, 0.314, 0.7257], ["O", 0.034, 0.0289, 0.6649]]}, "structure_after_r2scan": {"lattice_angstrom": [[9.228, 5.328, 0.0], [-9.228, 5.328, 0.0], [0.0, 0.0, 43.535]], "sites_fractional": [["Si", 0.0038, 0.5037, 0.6301], ["Si", 0.1678, 0.8335, 0.629], ["Si", 0.0059, 0.0045, 0.6277], ["Si", 0.17, 0.3337, 0.6301], ["Si", 0.3349, 0.6647, 0.6283], ["Si", 0.3373, 0.1684, 0.6295], ["Si", 0.502, 0.4998, 0.6309], ["Si", 0.6633, 0.8356, 0.6307], ["Si", 0.4984, 0.0011, 0.6284], ["Si", 0.6699, 0.3364, 0.6301], ["Si", 0.8342, 0.6729, 0.6295], ["Si", 0.8325, 0.1664, 0.6308], ["C", 0.1683, 0.6669, 0.6147], ["C", 0.3327, 0.0013, 0.6148], ["C", 0.172, 0.1705, 0.6146], ["C", 0.3353, 0.4985, 0.6152], ["C", 0.4995, 0.8345, 0.6147], ["C", 0.5032, 0.3346, 0.6156], ["C", 0.6657, 0.6692, 0.6159], ["C", 0.8339, 0.0009, 0.6161], ["C", 0.6685, 0.1688, 0.6156], ["C", 0.8362, 0.5039, 0.6163], ["C", 0.0022, 0.8354, 0.6147], ["C", 0.0011, 0.334, 0.6166], ["Si", 0.1667, 0.6664, 0.5716], ["Si", 0.3329, 0.0002, 0.5715], ["Si", 0.1682, 0.1678, 0.5714], ["Si", 0.3336, 0.4992, 0.5718], ["Si", 0.5, 0.8333, 0.5716], ["Si", 0.5005, 0.3335, 0.572], ["Si", 0.666, 0.6671, 0.5722], ["Si", 0.8328, 0.9999, 0.5721], ["Si", 0.6672, 0.1672, 0.5719], ["Si", 0.8338, 0.5006, 0.5721], ["Si", 0.0003, 0.8334, 0.5715], ["Si", 0.0001, 0.3334, 0.5723], ["C", 0.1667, 0.5, 0.5573], ["C", 0.3333, 0.8333, 0.5573], ["C", 0.1667, 1.0, 0.5573], ["C", 0.3333, 0.3333, 0.5573], ["C", 0.5, 0.6667, 0.5573], ["C", 0.5, 0.1667, 0.5573], ["C", 0.6667, 0.5, 0.5573], ["C", 0.8333, 0.8333, 0.5573], ["C", 0.6667, 1.0, 0.5573], ["C", 0.8333, 0.3333, 0.5573], ["C", 0.0, 0.6667, 0.5573], ["C", 0.0, 0.1667, 0.5573], ["Si", 0.1667, 0.5, 0.5138], ["Si", 0.3333, 0.8333, 0.5138], ["Si", 0.1667, 1.0, 0.5138], ["Si", 0.3333, 0.3333, 0.5138], ["Si", 0.5, 0.6667, 0.5138], ["Si", 0.5, 0.1667, 0.5138], ["Si", 0.6667, 0.5, 0.5138], ["Si", 0.8333, 0.8333, 0.5138], ["Si", 0.6667, 1.0, 0.5138], ["Si", 0.8333, 0.3333, 0.5138], ["Si", 0.0, 0.6667, 0.5138], ["Si", 0.0, 0.1667, 0.5138], ["C", 0.1667, 0.6667, 0.4993], ["C", 0.3333, 0.0, 0.4993], ["C", 0.1667, 0.1667, 0.4993], ["C", 0.3333, 0.5, 0.4993], ["C", 0.5, 0.8333, 0.4993], ["C", 0.5, 0.3333, 0.4993], ["C", 0.6667, 0.6667, 0.4993], ["C", 0.8333, 0.0, 0.4993], ["C", 0.6667, 0.1667, 0.4993], ["C", 0.8333, 0.5, 0.4993], ["C", 0.0, 0.8333, 0.4993], ["C", 0.0, 0.3333, 0.4993], ["Si", 0.1667, 0.6667, 0.456], ["Si", 0.3333, 0.0, 0.456], ["Si", 0.1667, 0.1667, 0.456], ["Si", 0.3333, 0.5, 0.456], ["Si", 0.5, 0.8333, 0.456], ["Si", 0.5, 0.3333, 0.456], ["Si", 0.6667, 0.6667, 0.456], ["Si", 0.8333, 0.0, 0.456], ["Si", 0.6667, 0.1667, 0.456], ["Si", 0.8333, 0.5, 0.456], ["Si", 0.0, 0.8333, 0.456], ["Si", 0.0, 0.3333, 0.456], ["C", 1.0, 0.5, 0.4416], ["C", 0.1667, 0.8333, 0.4416], ["C", 0.0, 0.0, 0.4416], ["C", 0.1667, 0.3333, 0.4416], ["C", 0.3333, 0.6667, 0.4416], ["C", 0.3333, 0.1667, 0.4416], ["C", 0.5, 0.5, 0.4416], ["C", 0.6667, 0.8333, 0.4416], ["C", 0.5, 1.0, 0.4416], ["C", 0.6667, 0.3333, 0.4416], ["C", 0.8333, 0.6667, 0.4416], ["C", 0.8333, 0.1667, 0.4416], ["Si", 1.0, 0.5, 0.3981], ["Si", 0.1667, 0.8333, 0.3981], ["Si", 0.0, 0.0, 0.3981], ["Si", 0.1667, 0.3333, 0.3981], ["Si", 0.3333, 0.6667, 0.3981], ["Si", 0.3333, 0.1667, 0.3981], ["Si", 0.5, 0.5, 0.3981], ["Si", 0.6667, 0.8333, 0.3981], ["Si", 0.5, 1.0, 0.3981], ["Si", 0.6667, 0.3333, 0.3981], ["Si", 0.8333, 0.6667, 0.3981], ["Si", 0.8333, 0.1667, 0.3981], ["C", 0.1667, 0.6667, 0.3836], ["C", 0.3333, 0.0, 0.3836], ["C", 0.1667, 0.1667, 0.3836], ["C", 0.3333, 0.5, 0.3836], ["C", 0.5, 0.8333, 0.3836], ["C", 0.5, 0.3333, 0.3836], ["C", 0.6667, 0.6667, 0.3836], ["C", 0.8333, 0.0, 0.3836], ["C", 0.6667, 0.1667, 0.3836], ["C", 0.8333, 0.5, 0.3836], ["C", 0.0, 0.8333, 0.3836], ["C", 0.0, 0.3333, 0.3836], ["H", 0.1667, 0.6667, 0.3591], ["H", 0.3333, 0.0, 0.3591], ["H", 0.1667, 0.1667, 0.3591], ["H", 0.3333, 0.5, 0.3591], ["H", 0.5, 0.8333, 0.3591], ["H", 0.5, 0.3333, 0.3591], ["H", 0.6667, 0.6667, 0.3591], ["H", 0.8333, 0.0, 0.3591], ["H", 0.6667, 0.1667, 0.3591], ["H", 0.8333, 0.5, 0.3591], ["H", 0.0, 0.8333, 0.3591], ["H", 0.0, 0.3333, 0.3591], ["Si", 0.9969, 0.503, 0.9991], ["Si", 0.1705, 0.8324, 0.9997], ["Si", 0.9982, 0.9945, 0.9998], ["Si", 0.1628, 0.3261, 0.9994], ["Si", 0.3259, 0.6589, 0.0001], ["Si", 0.33, 0.1647, 0.0001], ["Si", 0.501, 0.5003, 0.9999], ["Si", 0.6609, 0.8311, 0.9996], ["Si", 0.4981, 0.9979, 0.001], ["Si", 0.6624, 0.3284, 0.0003], ["Si", 0.8293, 0.6667, 0.9995], ["Si", 0.8339, 0.1676, 0.9996], ["C", 0.1642, 0.6643, 0.0148], ["C", 0.3335, 0.0009, 0.0144], ["C", 0.1634, 0.1623, 0.0146], ["C", 0.331, 0.4949, 0.0135], ["C", 0.4944, 0.8291, 0.0143], ["C", 0.4977, 0.3318, 0.0142], ["C", 0.6647, 0.6671, 0.0146], ["C", 0.8314, 0.9981, 0.0131], ["C", 0.6659, 0.1644, 0.0147], ["C", 0.8285, 0.4982, 0.0134], ["C", 0.9998, 0.8296, 0.0139], ["C", 0.9999, 0.335, 0.0135], ["Si", 0.166, 0.6661, 0.0578], ["Si", 0.3333, 0.0002, 0.0578], ["Si", 0.1661, 0.1658, 0.0578], ["Si", 0.3328, 0.4989, 0.0574], ["Si", 0.4988, 0.8323, 0.0577], ["Si", 0.4995, 0.333, 0.0577], ["Si", 0.6664, 0.6668, 0.0578], ["Si", 0.833, 0.9996, 0.0572], ["Si", 0.6666, 0.1663, 0.0579], ["Si", 0.8325, 0.4998, 0.0574], ["Si", 0.0, 0.8324, 0.0574], ["Si", 0.0002, 0.334, 0.0573], ["C", 0.1667, 0.5, 0.0722], ["C", 0.3333, 0.8333, 0.0722], ["C", 0.1667, 1.0, 0.0722], ["C", 0.3333, 0.3333, 0.0722], ["C", 0.5, 0.6667, 0.0722], ["C", 0.5, 0.1667, 0.0722], ["C", 0.6667, 0.5, 0.0722], ["C", 0.8333, 0.8333, 0.0722], ["C", 0.6667, 1.0, 0.0722], ["C", 0.8333, 0.3333, 0.0722], ["C", 0.0, 0.6667, 0.0722], ["C", 0.0, 0.1667, 0.0722], ["Si", 0.1667, 0.5, 0.1157], ["Si", 0.3333, 0.8333, 0.1157], ["Si", 0.1667, 1.0, 0.1157], ["Si", 0.3333, 0.3333, 0.1157], ["Si", 0.5, 0.6667, 0.1157], ["Si", 0.5, 0.1667, 0.1157], ["Si", 0.6667, 0.5, 0.1157], ["Si", 0.8333, 0.8333, 0.1157], ["Si", 0.6667, 1.0, 0.1157], ["Si", 0.8333, 0.3333, 0.1157], ["Si", 0.0, 0.6667, 0.1157], ["Si", 0.0, 0.1667, 0.1157], ["C", 0.1667, 0.6667, 0.1302], ["C", 0.3333, 0.0, 0.1302], ["C", 0.1667, 0.1667, 0.1302], ["C", 0.3333, 0.5, 0.1302], ["C", 0.5, 0.8333, 0.1302], ["C", 0.5, 0.3333, 0.1302], ["C", 0.6667, 0.6667, 0.1302], ["C", 0.8333, 0.0, 0.1302], ["C", 0.6667, 0.1667, 0.1302], ["C", 0.8333, 0.5, 0.1302], ["C", 0.0, 0.8333, 0.1302], ["C", 0.0, 0.3333, 0.1302], ["Si", 0.1667, 0.6667, 0.1735], ["Si", 0.3333, 0.0, 0.1735], ["Si", 0.1667, 0.1667, 0.1735], ["Si", 0.3333, 0.5, 0.1735], ["Si", 0.5, 0.8333, 0.1735], ["Si", 0.5, 0.3333, 0.1735], ["Si", 0.6667, 0.6667, 0.1735], ["Si", 0.8333, 0.0, 0.1735], ["Si", 0.6667, 0.1667, 0.1735], ["Si", 0.8333, 0.5, 0.1735], ["Si", 0.0, 0.8333, 0.1735], ["Si", 0.0, 0.3333, 0.1735], ["C", 1.0, 0.5, 0.1878], ["C", 0.1667, 0.8333, 0.1878], ["C", 0.0, 0.0, 0.1878], ["C", 0.1667, 0.3333, 0.1878], ["C", 0.3333, 0.6667, 0.1878], ["C", 0.3333, 0.1667, 0.1878], ["C", 0.5, 0.5, 0.1878], ["C", 0.6667, 0.8333, 0.1878], ["C", 0.5, 1.0, 0.1878], ["C", 0.6667, 0.3333, 0.1878], ["C", 0.8333, 0.6667, 0.1878], ["C", 0.8333, 0.1667, 0.1878], ["Si", 1.0, 0.5, 0.2313], ["Si", 0.1667, 0.8333, 0.2313], ["Si", 0.0, 0.0, 0.2313], ["Si", 0.1667, 0.3333, 0.2313], ["Si", 0.3333, 0.6667, 0.2313], ["Si", 0.3333, 0.1667, 0.2313], ["Si", 0.5, 0.5, 0.2313], ["Si", 0.6667, 0.8333, 0.2313], ["Si", 0.5, 1.0, 0.2313], ["Si", 0.6667, 0.3333, 0.2313], ["Si", 0.8333, 0.6667, 0.2313], ["Si", 0.8333, 0.1667, 0.2313], ["C", 0.1667, 0.6667, 0.2458], ["C", 0.3333, 0.0, 0.2458], ["C", 0.1667, 0.1667, 0.2458], ["C", 0.3333, 0.5, 0.2458], ["C", 0.5, 0.8333, 0.2458], ["C", 0.5, 0.3333, 0.2458], ["C", 0.6667, 0.6667, 0.2458], ["C", 0.8333, 0.0, 0.2458], ["C", 0.6667, 0.1667, 0.2458], ["C", 0.8333, 0.5, 0.2458], ["C", 0.0, 0.8333, 0.2458], ["C", 0.0, 0.3333, 0.2458], ["H", 0.1667, 0.6667, 0.2704], ["H", 0.3333, 0.0, 0.2704], ["H", 0.1667, 0.1667, 0.2704], ["H", 0.3333, 0.5, 0.2704], ["H", 0.5, 0.8333, 0.2704], ["H", 0.5, 0.3333, 0.2704], ["H", 0.6667, 0.6667, 0.2704], ["H", 0.8333, 0.0, 0.2704], ["H", 0.6667, 0.1667, 0.2704], ["H", 0.8333, 0.5, 0.2704], ["H", 0.0, 0.8333, 0.2704], ["H", 0.0, 0.3333, 0.2704], ["O", 0.5606, 0.8196, 0.8033], ["Zr", 0.6745, 0.1559, 0.9332], ["O", 0.1659, 0.1134, 0.783], ["O", 0.4946, 0.0056, 0.6656], ["O", 0.8358, 0.7475, 0.7457], ["O", 0.9516, 0.592, 0.7859], ["O", 0.701, 0.915, 0.7311], ["O", 0.8383, 0.2885, 0.9041], ["La", 0.0801, 0.4211, 0.927], ["O", 0.3397, 0.6038, 0.8398], ["O", 0.5257, 0.2548, 0.7851], ["Zr", 0.389, 0.6059, 0.7953], ["O", 0.2388, 0.6639, 0.7859], ["O", 0.6013, 0.9781, 0.9085], ["O", 0.1343, 0.8355, 0.8424], ["Zr", 0.3573, 0.283, 0.7755], ["Zr", 0.1392, 0.1272, 0.9305], ["O", 0.6425, 0.8211, 0.9619], ["Zr", 0.3024, 0.983, 0.8669], ["O", 0.1081, 0.9688, 0.722], ["O", 0.0069, 0.9899, 0.9622], ["O", 0.1671, 0.3234, 0.6685], ["O", 0.5454, 0.6293, 0.7624], ["O", 0.227, 0.3988, 0.7715], ["La", 0.4281, 0.5602, 0.7101], ["La", 0.8559, 0.8769, 0.7009], ["O", 0.8559, 0.8169, 0.8043], ["La", 0.2893, 0.3575, 0.8587], ["O", 0.1702, 0.8239, 0.6665], ["Zr", 0.9975, 0.3221, 0.6968], ["Zr", 0.0716, 0.5133, 0.7609], ["O", 0.7139, 0.5034, 0.8421], ["O", 0.5048, 0.9965, 0.9628], ["O", 0.0134, 0.5081, 0.6688], ["O", 0.776, 0.2791, 0.845], ["O", 0.564, 0.1227, 0.7236], ["O", 0.9491, 0.5662, 0.8857], ["O", 0.6501, 0.5053, 0.9084], ["Zr", 0.5215, 0.259, 0.7021], ["O", 0.3325, 0.6537, 0.6657], ["O", 0.1533, 0.9801, 0.9022], ["Zr", 0.4934, 0.3349, 0.9334], ["O", 0.4715, 0.9935, 0.8428], ["La", 0.8487, 0.5514, 0.7066], ["Zr", 0.6726, 0.694, 0.9299], ["O", 0.6542, 0.8465, 0.6687], ["O", 0.3191, 0.3102, 0.9102], ["O", 0.328, 0.173, 0.9618], ["O", 0.0829, 0.6855, 0.7313], ["O", 0.8214, 0.6768, 0.9617], ["O", 0.6737, 0.3424, 0.6684], ["O", 0.3009, 0.8071, 0.8979], ["O", 0.1531, 0.3054, 0.9617], ["Zr", 0.0291, 0.2069, 0.7886], ["O", 0.1834, 0.5097, 0.7176], ["O", 0.4312, 0.4359, 0.8094], ["O", 0.6299, 0.4316, 0.7278], ["O", 0.8193, 0.0643, 0.7831], ["O", 0.095, 0.4115, 0.8705], ["O", 0.0231, 0.1781, 0.7214], ["O", 0.5582, 0.2267, 0.9037], ["Zr", 0.7417, 0.4137, 0.8783], ["O", 0.0489, 0.1885, 0.8334], ["O", 0.2868, 0.1427, 0.8502], ["O", 0.8341, 0.8027, 0.9008], ["O", 0.9868, 0.3675, 0.7962], ["La", 0.54, 0.8284, 0.8618], ["O", 0.4077, 0.7997, 0.7178], ["Zr", 0.4267, 0.8138, 0.9329], ["La", 0.6363, 0.1226, 0.8051], ["O", 0.8312, 0.1683, 0.6693], ["O", 0.3139, 0.6467, 0.9623], ["La", 0.0181, 0.7423, 0.9263], ["La", 0.9634, 0.9297, 0.856], ["Zr", 0.2177, 0.7091, 0.6956], ["O", 0.8337, 0.179, 0.9621], ["O", 0.4968, 0.6896, 0.9087], ["La", 0.0632, 0.8441, 0.7707], ["O", 0.5023, 0.4933, 0.6683], ["O", 0.1904, 0.8356, 0.9627], ["O", 0.3432, 0.1726, 0.6681], ["O", 0.6444, 0.308, 0.9623], ["La", 0.706, 0.5237, 0.7915], ["Zr", 0.175, 0.1456, 0.6992], ["Zr", 0.5859, 0.9695, 0.7021], ["O", 0.0165, 0.1598, 0.9003], ["La", 0.0886, 0.5901, 0.8387], ["O", 0.5174, 0.5041, 0.9619], ["Zr", 0.9038, 0.2099, 0.8664], ["Zr", 0.7213, 0.8426, 0.7745], ["O", 0.9022, 0.3768, 0.7294], ["O", 0.9952, 0.5179, 0.9614], ["O", 0.7826, 0.001, 0.8533], ["O", 0.8363, 0.6883, 0.6669], ["O", 0.3516, 0.2809, 0.7261], ["O", 0.0265, 0.0204, 0.6649]]}, "definitions": "The barrier for holes is the channel's valence edge less the insulator's, and that for electrons is the insulator's conduction edge less the channel's. By our own rule, the glass's valence edge passes over one filled level for every 20 anions, which in oxides usually puts it 0.2 to 0.7 eV under the highest, and with nitrogen can put it further. Its conduction edge passes over up to as many empty levels that are spread over fewer than ten atoms.", "run_times": ["r²SCAN and HSE06 on the channel's crystal (8 atoms): 8 s on 16 vCPUs (Intel Xeon).", "melt, quench and vibrations of the glass with PET-MAD, 6 runs (98 atoms): 708 to 824 s each on 4 vCPUs (Intel Xeon).", "r²SCAN relaxation of the glass in the DFT code, 6 runs (98 atoms): 171 to 575 s each on 16 vCPUs (AMD EPYC, Intel Xeon).", "levels of the glass in the DFT code, once with HSE06 and twice with dielectric-dependent PBE0, 6 runs (98 atoms): 228 to 655 s each on 16 vCPUs (AMD EPYC, Intel Xeon).", "melt and quench of the insulator on the channel with PET-MAD, 10 runs (264 atoms): 889 to 1,684 s each on 16 vCPUs (AMD EPYC, Intel Xeon).", "r²SCAN relaxation of the stack in the DFT code, 10 runs (360 atoms): 170 to 428 s each on 16 vCPUs (AMD EPYC, Intel Xeon)."]}